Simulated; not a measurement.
{"formula": "PdPS", "space_group": "Pbcn", "property": "large polarons", "method": {"name": "r²SCAN+rVV10, by Fröhlich's model and Feynman's solution of it, from the band masses, the Born charges and the vibrations at Γ, with the response to a field in r²SCAN", "program": "dft", "known_error": "In our tests on six simple semiconductors and halides, the electrons' coupling lay within 20% of the value that follows from measurements in five (listed by Devreese, arXiv:cond-mat/0004497) and was half of it in CuCl (whose measured phonon we took from memory), and holes, edges of d or f bands and compounds of Pb, Bi or Po weren't tested."}, "notes": ["Masses are in electron masses, at the polar phonons' energy from each band edge, and α is the Fröhlich coupling. The model leaves out short-range forces, which can trap a carrier whatever its α.", "Here k is in the reciprocal vectors of the cell that is given."], "caution": "Some of these results are doubtful; see the notes after them.", "values": {"electron_frohlich_coupling": null, "electron_polaron_binding_meV": null, "electron_polaron_mass_m_e": null, "hole_frohlich_coupling": null, "hole_polaron_binding_meV": null, "hole_polaron_mass_m_e": null, "mean_longitudinal_polar_phonon_meV": null}, "structure": {"cell": {"a": 13.397, "b": 5.686, "c": 5.705}, "sites": [["Pd", "8d", 0.1128, 0.2468, 0.1588], ["P", "8d", 0.0815, 0.1305, 0.7811], ["S", "8d", 0.1525, 0.364, 0.5455]], "relaxed_in": "r²SCAN+rVV10", "starting_structure": "a calculated one from the Materials Project"}, "ground_state": {"method": "r²SCAN+rVV10", "program": "dft", "energy_above_hull_meV_per_atom": 0, "magnetic_order": "none"}, "notes_on_the_results": {"notes": ["A polar vibration is so soft that the coupling depends on small errors in the forces. The lowest polar one lies at 18 cm⁻¹, and its kinetic energy is 64% Pd, 18% S and 18% P. Adding (2.5 meV)² to the square of each vibration's energy changes the coupling by more than our limit of 8%.", "ε∞ is 12.12 and ε₀ is 13.4, and 1/ε∞ − 1/ε₀, as a mean over directions, is 0.00797. The longitudinal polar modes that screen most lie between 13 and 60 meV. One mean stands for them only roughly. Of all this, only ε∞ counts as a value.", "Electrons, at a point near k = (0.44, 0.5, 0.43): the conductivity mass is 0.71, and α uses ⟨√m⟩² = 0.83, over 2 bands. Summed over the polar modes, α is 0.18, and with a mean phonon of 29 meV the length √(ħ/2mω) is 12.6 Å. The polaron is bound by 5.1 meV, and its mass is 0.74. With the band's anisotropy, the coupling is taken to add to the polaron's mass as α = 0.20 would in a round band. By direction and band, the masses run from about 0.33 to 3.4 or more, so one mass stands for them only roughly. None of these numbers for the electrons counts as a value, since they rest on that soft vibration.", "Holes, at a point near k = (0, 0.23, 0.17): the conductivity mass is 2.0, and α uses ⟨√m⟩² = 2.3. Summed over the polar modes, α is 0.26, and with a mean phonon of 33 meV the length √(ħ/2mω) is 7.1 Å. The polaron is bound by 8.7 meV, and its mass is 2.1. With the band's anisotropy, the coupling is taken to add to the polaron's mass as α = 0.35 would in a round band. By direction and band, the masses run from about 0.96 to 5.3 or more, so one mass stands for them only roughly. None of these numbers for the holes counts as a value, since they rest on that soft vibration.", "The lowest vibration at Γ, at 18 cm⁻¹, is too near zero to tell whether the crystal would distort.", "With so narrow a calculated gap, ε∞ and a light band's mass can be far off, and the polarons' values with them.", "The remaining notes are on the crystal's structure and ground state.", "Learned potentials relaxed some other structures of this formula and put them higher, and DFT didn't calculate them, so one may still be lower.", "At its size, the gap in r²SCAN+rVV10 is typically 20 to 40% too narrow, by our tests, and can be under half the real one."]}, "run_times": {"this_property": ["r²SCAN+rVV10 finite-difference Γ-point phonons with their ground state (24 atoms, 60 k-points): 8.4 min on 16 vCPUs (Intel Xeon).", "r²SCAN DFPT permittivity and Born charges with their ground state (24 atoms, 60 k-points, further k-points of its own for the field's response): 7.1 min on 4 vCPUs (Intel Xeon Platinum 8375C).", "r²SCAN+rVV10 single point with band energies, 4 runs (24 atoms, 24 k-points): from 8 s (bands at 9 k-points) to 40 s (bands at 197 k-points) on 16 vCPUs (AMD EPYC), summing to 94 s.", "r²SCAN+rVV10 single point with band energies, 2 runs (24 atoms, 24 k-points, bands at 1 k-point): 16 to 18 s each on 4 vCPUs (AMD EPYC).", "Together these used 3.2 vCPU-hours."]}}